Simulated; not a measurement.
{"formula": "Ba2Pd3Sn", "space_group": "R-3m", "property": "optical response and colour of a metal", "method": {"name": "r²SCAN", "program": "dft", "known_error": "In our tests on 21 metals, its reflectance near 633 nm missed the measured one by 4 percentage points in the median, but by 19 to 28 in copper, TiN and AuAl₂, and in an earlier test by 38 in VN."}, "notes": ["The spectrum is that of independent particles, without local fields or spin–orbit coupling. The free electrons' damping isn't calculated, but taken as 0.1 eV. The transitions between bands are smeared by 0.1 eV, and their lifetimes, which would smooth peaks and dips, are left out.", "A reflectance is a flat surface's at normal incidence, and the colour is that of its mirror reflection in daylight. They and ε are means over polarisations. The film is free-standing and has that mean ε, and the sunlight is AM1.5G. The sphere is far smaller than the wavelength, and a value for a range is a mean over photon energy. The dip is the lowest clear local minimum from 390 to 750 nm, and its place is only rough.", "The lowest plasmon is taken as the first energy at which ε₁ rises through zero with an ε₂ under 2, or under 5 if that zero is sharp. The strongest peak of energy loss can lie far higher. Over 8 eV ε₁ often grazes zero, so the plasmon can be many eV wide, and another zero could have counted. Its energy hasn't been tested against measurement."], "values": {"unscreened_plasma_energy_of_free_electrons_eV": 3.59, "least_unscreened_plasma_energy_over_polarisations_eV": 3.19, "polarisation_of_plasmon_and_onset": "along c", "lowest_plasmon_eV": 10.2, "interband_onset_eV": null, "reflectance_percent": {"450 nm": 42, "550 nm": 43, "633 nm": 46, "650 nm": 48}, "permittivity_at_633_nm": {"ε1": 0.14, "ε2": 11}, "dip_in_reflectance": {"wavelength_nm": 580, "reflectance_percent": 41}, "interband_ε2": {"0.5 eV": 31, "0.75 eV": 35, "1 eV": 27, "1.25 eV": 25, "1.5 eV": 16, "2 eV": 10, "3 eV": 9.2, "5 eV": 6.7}, "colour_CIELAB": {"L*": 71, "a*": -1, "b*": 2, "C*": 2}, "sunlight_absorbed_by_an_opaque_piece_percent": 48, "daylight_through_a_10_nm_film_percent": 37, "width_of_hyperbolic_range_eV": 0.0, "absorption_of_a_small_sphere_in_water_um2_per_um3": {"400 to 700 nm": 21, "700 to 1350 nm": 7.2}, "mean_interband_ε2_from_800_to_2500_nm": 27}, "structure": {"cell": {"a": 6.127, "c": 13.196}, "sites": [["Ba", "6c", 0, 0, 0.3714], ["Pd", "9d", 0.5, 0, 0.5], ["Sn", "3a", 0, 0, 0]], "relaxed_in": "r²SCAN", "starting_structure": "a calculated one from the Alexandria database"}, "ground_state": {"method": "r²SCAN", "program": "dft", "energy_above_hull_meV_per_atom": 99, "magnetic_order": "none"}, "notes_on_the_results": {"notes": ["The free electrons' plasma energy is 3.59 eV (3.2 across c and 4.3 along c). The plasmon is given for light polarised along c, where the crystal conducts best. That polarisation's ε₁ first rises through zero at 2.15 eV, but with an ε₂ of 9.0 that is too damped to count as a plasmon. The lowest zero that is sharp, or has little loss, is the plasmon at 10.20 eV.", "For light polarised along c, the ε₂ of the transitions between bands is already over 1 at 0.3 eV, the lowest energy that is looked at, so no onset is given. A clear window, in which it stays under 1 just above the plasmon, is looked for only where the plasmon lies under 5 eV.", "At 633 nm, by axis, ε is 2.2 + 12i across c and −4.1 + 7.6i along c. Depending on the polarisation, it reflects 42% across c and 52% along c, a contrast of 10 points.", "The absorption of a small sphere of it in water has no strong, clear peak between 0.5 and 5 eV, but rises to 73 μm² per μm³ by 5 eV. The sphere's plasmon needs ε₁ near −3.5 and a small ε₂.", "From 7.35 eV to 7.96 eV, ε₁ is negative for one polarisation and positive for another, and that is the widest of several such stretches. But to count as hyperbolic it has to be larger in size than ε₂ in both, and no such range is 0.05 eV wide. Within that stretch it comes nearest at 7.65 eV, where ε is 0.20 + 2.8i across c and −0.18 + 2.6i along c."]}, "run_times": {"this_property": ["r²SCAN single point with independent-particle optics (6 atoms, 484 k-points, 242-point k-mesh for the optics, 112 bands, k·p interpolation between the k-points): 65 s on 4 vCPUs (AMD EPYC)."]}}